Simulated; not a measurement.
{"material": "amorphous Si₅₅H₃₁N₁₄ at 1.885 g/cm³", "family": "covalent amorphous films", "design": {"base": "Si", "second": "N", "second_percent": 14, "third": "H", "third_percent": 31, "fourth": null, "fourth_percent": 0, "packing": 82}, "nominal_atomic_percent": {"H": 31.0, "N": 14.0, "Si": 55.0}, "method": "One cell of this glass, which learned potentials quenched from the melt and DFT then relaxed. One cell's values scatter about the glass's. Springs hindered gas molecules from forming while it was hot, and where there is Si they also hinder any O from bonding to C or H. The density is an input. So fast a quench leaves far more dangling bonds than a real film has, and the composition may really crystallise or unmix. VASP then calculated the cells in r²SCAN+rVV10 at one k-point, without spin. A cell counts as relaxed if no force is over 0.15 eV/Å. A learned potential proposes how the ions follow a strain or a field, and directions in which it slides are pinned. That can leave one cell's modulus a fifth too high. The moduli are Voigt's averages, an upper bound. Neighbours are counted within 0.4 Å of the sum of their covalent radii but not across four-membered rings, and their means are over the atoms other than hydrogen. The mean bond length averages each kind of bond's median, and leaves out bonds to hydrogen. The formation energy is from the elements' crystals and molecules, whose runs had their own cutoff and k-meshes, with no correction. The electrons' responses are plain r²SCAN's. The spectrum is of independent electrons on a finer mesh, with the empty bands raised by HSE06's shift. The index is at 633 nm, from ε∞ in a finite field, with that spectrum's dispersion. A defect's absorption can pull a cell's index below √ε∞.", "check_against_measurements": {"summary": "Against measurements on deposited films, at their measured densities, this method's mean error, and its root-mean-square error in a change, were: Young's modulus 15% high and 31% (9 cases, and 4 with no value); index 31% high and 76% (10 cases, and 7 with no value); dielectric constant κ 4% low and 23% (13 cases, and 1 with no value). Over amorphous materials of all sorts, they were 1% high and 2% for 50 bond lengths, and 1% high and 13% for 53 coordination numbers. The index did no better than predicting no change. No formation energy or thermal conductivity was compared.", "properties": {"Young's modulus": {"bar": "missed, with an error in a change of 31%, against a bar of 22% and 143% for predicting no change", "least_change_taken_as_resolved": "37%"}, "dielectric constant κ": {"bar": "missed, with an error in a change of 23%, against a bar of 15% and 40% for predicting no change", "least_change_taken_as_resolved": "27%"}, "mean bond length": {"bar": "missed, with an error in a change of 2.7% among films, against a bar of 2% and 22% for predicting no change", "least_change_taken_as_resolved": "4%"}, "mean coordination number": {"bar": "missed, with an error in a change of 13% (15% among films), against a bar of 10% and 69% for predicting no change", "least_change_taken_as_resolved": "17%"}}, "failed": {"refractive index": "an error in a change of 76%, against a bar of 3.5% and 18% for predicting no change"}}, "atoms_in_the_cell": {"H": 40, "N": 18, "Si": 71}, "density_g_per_cm3": 1.885, "youngs_modulus_gpa": 65.226, "mean_coordination": 3.742, "mean_bond_length_angstrom": 2.172, "formation_energy_ev_per_atom": -0.09, "pressure_gpa": -1.494, "bulk_modulus_gpa": 38.454, "shear_modulus_gpa": 26.791, "hse06_gap_between_levels_at_gamma_ev": 0.843, "failures": ["It gave no response to a field. Its ε∞ was very uneven or far too large, as a level in the gap can make it, and is left out."], "structure_from_the_learned_potential": {"cubic_cell_side_angstrom": 12.629, "positions_angstrom": {"H": [[9.145, 5.77, 4.298], [2.623, 6.66, 10.898], [10.365, 9.049, 10.997], [0.573, 0.342, 0.359], [3.045, 10.989, 3.582], [2.628, 5.687, 7.306], [4.894, 7.472, 9.181], [3.087, 7.889, 0.187], [3.356, 12.563, 9.206], [3.441, 5.89, 3.722], [5.685, 0.067, 2.826], [3.062, 0.31, 2.182], [0.733, 10.139, 3.037], [4.692, 8.851, 7.675], [4.366, 11.284, 1.504], [8.271, 5.868, 1.465], [2.047, 10.161, 1.565], [7.615, 6.489, 8.801], [4.065, 11.121, 7.281], [5.461, 4.435, 7.29], [4.934, 8.442, 3.429], [1.439, 7.971, 3.619], [7.659, 8.501, 12.076], [5.724, 6.844, 6.582], [4.781, 1.055, 7.882], [2.096, 0.734, 12.462], [2.153, 6.129, 0.964], [10.116, 7.556, 3.225], [0.885, 8.286, 12.071], [1.837, 11.159, 0.231], [1.398, 3.479, 7.766], [1.465, 6.106, 4.974], [2.666, 8.852, 6.54], [5.163, 4.402, 1.419], [6.618, 11.629, 5.484], [3.503, 0.98, 11.194], [12.12, 6.641, 5.592], [4.634, 2.227, 2.618], [4.95, 5.043, 10.47], [4.93, 4.117, 4.05]], "N": [[5.519, 12.214, 11.993], [6.923, 5.769, 9.0], [2.206, 10.273, 0.574], [5.189, 7.622, 10.151], [6.067, 4.697, 1.776], [7.799, 5.308, 6.384], [12.614, 9.907, 10.011], [5.237, 10.458, 9.605], [7.054, 5.844, 11.805], [7.514, 8.884, 3.595], [10.151, 3.654, 5.36], [1.24, 0.245, 12.228], [7.485, 3.728, 4.142], [2.82, 9.318, 10.597], [5.162, 9.466, 12.188], [6.745, 10.254, 1.284], [6.41, 6.338, 4.053], [6.292, 7.467, 1.406]], "Si": [[8.317, 11.734, 10.798], [9.179, 10.961, 7.24], [5.942, 1.235, 12.493], [5.986, 6.094, 10.424], [0.241, 0.006, 3.434], [5.331, 10.935, 0.48], [7.881, 10.224, 2.563], [1.42, 0.498, 6.781], [10.74, 3.383, 9.038], [11.587, 3.003, 12.354], [2.586, 12.41, 3.491], [7.51, 2.448, 8.474], [7.941, 8.756, 5.314], [9.43, 0.721, 3.893], [10.084, 8.973, 6.463], [4.577, 9.184, 10.61], [10.267, 5.712, 9.837], [11.256, 3.849, 6.718], [9.579, 3.114, 1.96], [1.981, 3.048, 4.699], [1.472, 6.32, 8.011], [0.722, 2.745, 6.647], [6.223, 7.788, 3.115], [2.094, 5.29, 3.918], [0.925, 3.294, 0.947], [5.554, 1.298, 9.142], [6.003, 11.849, 10.327], [10.101, 0.081, 6.01], [4.235, 2.253, 10.97], [6.906, 5.935, 0.908], [12.034, 6.039, 6.96], [0.383, 2.329, 3.184], [6.882, 4.597, 7.702], [2.004, 3.524, 11.241], [8.333, 1.16, 11.917], [3.278, 1.095, 5.317], [1.47, 8.661, 7.414], [10.578, 7.418, 8.191], [1.659, 9.936, 9.393], [11.12, 8.22, 2.345], [0.566, 0.409, 10.629], [1.587, 5.742, 10.37], [10.753, 2.74, 3.924], [8.691, 2.916, 10.411], [12.606, 2.618, 10.295], [0.277, 8.895, 3.711], [10.243, 1.307, 0.66], [10.145, 4.758, 0.438], [11.667, 11.334, 10.459], [10.042, 10.178, 1.586], [1.944, 12.233, 8.918], [6.914, 6.674, 5.708], [12.354, 9.552, 5.912], [11.644, 8.465, 10.001], [9.98, 10.465, 11.876], [10.828, 12.301, 2.261], [12.12, 6.52, 11.162], [11.714, 6.441, 0.887], [6.168, 4.701, 3.525], [7.789, 2.317, 3.128], [5.124, 10.26, 7.869], [1.082, 5.459, 1.756], [9.85, 12.08, 9.13], [2.223, 8.91, 12.201], [12.338, 11.971, 5.659], [8.698, 4.58, 5.066], [8.596, 5.057, 11.343], [6.535, 8.796, 0.352], [9.598, 1.44, 7.904], [7.009, 10.61, 6.508], [5.821, 1.424, 2.225]]}}, "structure_relaxed_by_dft": {"cubic_cell_side_angstrom": 12.629, "positions_angstrom": {"H": [[9.201, 5.704, 4.3], [2.647, 6.708, 10.871], [10.335, 9.069, 10.919], [0.704, 0.346, 0.363], [2.971, 10.961, 3.474], [2.53, 5.644, 7.282], [5.178, 7.618, 9.149], [3.184, 7.884, 0.192], [3.338, 0.01, 9.08], [3.304, 5.938, 3.953], [5.419, 0.196, 2.746], [2.987, 0.315, 2.127], [0.703, 10.043, 2.996], [4.737, 8.875, 7.7], [4.298, 11.348, 1.446], [8.363, 5.886, 1.521], [2.196, 10.162, 1.586], [7.74, 6.394, 8.884], [4.053, 11.119, 7.281], [5.438, 4.444, 7.36], [4.964, 8.456, 3.379], [1.389, 7.877, 3.642], [7.765, 8.653, 12.065], [5.696, 6.849, 6.561], [4.833, 0.976, 7.826], [2.221, 0.692, 12.421], [2.181, 6.108, 1.012], [10.018, 7.505, 3.239], [0.968, 8.189, 12.043], [1.835, 11.132, 0.241], [1.356, 3.397, 7.879], [1.173, 5.963, 4.98], [2.664, 8.805, 6.557], [5.244, 4.448, 1.364], [6.561, 11.708, 5.549], [3.539, 0.966, 11.131], [11.993, 6.618, 5.683], [4.467, 2.39, 2.418], [4.982, 5.081, 10.552], [4.904, 4.221, 4.028]], "N": [[5.553, 12.257, 11.967], [6.949, 5.762, 9.014], [2.149, 10.223, 0.58], [5.319, 7.683, 10.164], [6.099, 4.806, 1.779], [7.767, 5.324, 6.368], [0.044, 9.937, 10.058], [5.25, 10.499, 9.615], [7.131, 5.871, 11.835], [7.52, 9.029, 3.658], [10.066, 3.585, 5.477], [1.34, 0.239, 12.204], [7.469, 3.702, 4.128], [2.872, 9.33, 10.61], [5.234, 9.528, 12.21], [6.763, 10.378, 1.327], [6.494, 6.394, 4.036], [6.464, 7.575, 1.411]], "Si": [[8.37, 11.796, 10.679], [9.215, 11.178, 7.166], [5.954, 1.293, 12.441], [6.041, 6.116, 10.453], [0.166, 12.575, 3.368], [5.347, 11.01, 0.498], [7.926, 10.398, 2.611], [1.33, 0.468, 6.72], [10.747, 3.54, 9.208], [11.639, 2.93, 12.412], [2.513, 12.387, 3.43], [7.553, 2.432, 8.404], [7.916, 8.839, 5.368], [8.759, 12.563, 3.537], [10.069, 9.086, 6.494], [4.637, 9.221, 10.641], [10.303, 5.781, 9.959], [11.152, 3.759, 6.857], [9.613, 2.882, 2.118], [1.946, 2.971, 4.758], [1.413, 6.307, 8.021], [0.674, 2.742, 6.708], [6.301, 7.875, 3.115], [1.997, 5.217, 4.001], [0.951, 3.222, 1.019], [5.588, 1.305, 9.073], [6.04, 11.887, 10.311], [10.083, 0.253, 5.495], [4.252, 2.252, 10.874], [7.006, 6.009, 0.939], [11.938, 5.994, 7.046], [0.289, 2.285, 3.29], [6.881, 4.603, 7.705], [2.064, 3.552, 11.253], [8.367, 1.187, 11.89], [3.263, 1.002, 5.297], [1.463, 8.651, 7.433], [10.559, 7.491, 8.269], [1.714, 9.952, 9.409], [11.071, 8.101, 2.364], [0.626, 0.456, 10.626], [1.597, 5.774, 10.391], [10.694, 2.479, 4.2], [8.73, 2.903, 10.357], [0.006, 2.664, 10.342], [0.238, 8.82, 3.7], [10.28, 1.232, 0.647], [10.151, 4.592, 0.566], [11.73, 11.384, 10.452], [10.034, 10.032, 1.51], [1.931, 12.243, 8.861], [6.913, 6.72, 5.711], [12.35, 9.519, 5.899], [11.702, 8.504, 10.064], [10.002, 10.512, 11.83], [10.765, 12.164, 2.182], [12.15, 6.565, 11.258], [11.718, 6.32, 0.967], [6.18, 4.749, 3.521], [7.68, 2.241, 3.112], [5.138, 10.298, 7.886], [1.12, 5.4, 1.789], [9.974, 12.177, 9.071], [2.272, 8.874, 12.208], [12.273, 11.919, 5.578], [8.674, 4.553, 5.074], [8.634, 5.007, 11.408], [6.645, 8.921, 0.369], [9.549, 1.324, 7.584], [7.024, 10.701, 6.558], [5.661, 1.539, 2.157]]}}, "run_times": ["melt and quenches on learned NEPs in LAMMPS, and an anneal on PET-MAD-S 1.6, 6 runs (129 atoms): 6,874 to 8,551 s each on 4 vCPUs (AMD EPYC).", "r²SCAN+rVV10 relaxation in VASP, 6 runs (129 atoms): 589 to 2,781 s each on 16 vCPUs (AMD EPYC, Intel Xeon).", "r²SCAN response to a field in VASP, 4 runs (129 atoms): 1,698 to 3,435 s each on 16 vCPUs (AMD EPYC).", "r²SCAN+rVV10 force constants in VASP, 4 runs (129 atoms): 968 to 1,192 s each on 16 vCPUs (AMD EPYC).", "r²SCAN+rVV10 elastic constants in VASP, 6 runs (129 atoms): 919 to 3,830 s each on 16 vCPUs (AMD EPYC, Intel Xeon).", "HSE06 levels in VASP, 4 runs (129 atoms): 145 to 189 s each on 16 vCPUs (AMD EPYC).", "r²SCAN optical spectrum in VASP, 4 runs (129 atoms): 879 to 1,558 s each on 16 vCPUs (AMD EPYC, Intel Xeon)."]}